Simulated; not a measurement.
{"formula": "Ga2Te3", "space_group": "Cc", "property": "lattice thermal conductivity", "of": {"temperature_K": 600}, "method": {"name": "the phonons' Boltzmann equation with three-phonon, four-phonon and isotope scattering, and wave-like tunnelling between branches, on forces from r²SCAN+rVV10", "program": "The DFT code, phono3py 4.13 and FourPhonon 1.3, with our own scripts for the force constants", "known_error": "In our test of r²SCAN near 300 K on 44 crystals that are bonded in three dimensions, it lay typically 13% above single crystals' measured values and 50% above polycrystals', and one in ten was off by a factor of 2."}, "notes": ["The conductivity is a mean over directions, for the perfect lattice as it is at 0 K, whether or not that survives to this temperature.", "The force constants were fitted to the forces in 142 randomly displaced supercells, with Born charges found by perturbation theory with r²SCAN.", "The strongest bonds set the cubic forces' share, which says little of a loosely held atom.", "The carriers' medians are weighted by the heat that each mode carries, and that of the free path needn't be the product of the other two. These medians follow whichever modes still carry the heat, so more scattering can raise them.", "Branches are counted from the lowest at each wavevector.", "The phonons' mesh has 810 wavevectors, and a listed mode's share of the heat is that of all its equivalent wavevectors together. The modes nearest Γ also stand for the longer waves that the mesh misses, so their shares, and those of the lowest frequencies, depend on the mesh. The four-phonon rates are sampled at random, so the lifetime and share of a mode that is scattered mostly that way can be far off.", "Tunnelling between branches is in the conductivity, and is left out of the shares of the heat and of the medians.", "The grains' walls are taken to scatter every phonon. The values by axis within one grain have the bulk crystal's tunnelling.", "An element's sites are numbered in the order in which the structure lists them.", "Wavevectors q are in the reciprocal axes of the conventional cell. After ≡ comes the shortest equivalent one.", "The values leave out spin–orbit coupling.", "The remaining notes are on the crystal's structure and ground state.", "Without spin–orbit coupling, a narrow gap in r²SCAN+rVV10 of a compound of Sb, Te, Hg or Tl can be too wide as well as too narrow.", "With spin–orbit coupling a gap in r²SCAN+rVV10 is usually too narrow, so it needn't be nearer the real one than the gap without."], "structure": {"cell": {"a": 7.231, "b": 12.634, "c": 7.21, "beta": 108.83}, "sites": [["Ga", "4a", 0, 0.0866, 0], ["Ga", "4a", 0.0283, 0.2497, 0.5032], ["Te", "4a", 0.1275, 0.4176, 0.3581], ["Te", "4a", 0.1384, 0.2637, 0.8915], ["Te", "4a", 0.1697, 0.0772, 0.3873]], "relaxed_in": "r²SCAN+rVV10", "starting_structure": "a calculated one from the Materials Project"}, "values": {"conductivity_W_per_m_K": 1.5, "conductivity_by_axis_W_per_m_K": {"a": 1.6, "b": 1.2, "c": 1.7}, "principal_conductivities_W_per_m_K": [1.2, 1.6, 1.7], "isotopically_pure_conductivity_W_per_m_K": 1.5, "conductivity_in_100_nm_grains_W_per_m_K": 1.1, "conductivity_by_axis_within_one_100_nm_grain_W_per_m_K": {"a": 1.2, "b": 0.9, "c": 1.3}, "frequency_below_which_heat_is_carried_in_100_nm_grains_cm-1": {"50%": 34, "90%": 72}, "percent_of_heat_by_the_lowest_three_branches_in_100_nm_grains": 72, "lattice_thermal_diffusivity_mm2_per_s": 1.2, "isochoric_heat_capacity_MJ_per_m3_K": 1.32, "heat_carriers": {"median_free_path_nm": 33, "median_speed_km_per_s": 1.7, "median_lifetime_ps": 18, "percent_of_heat_capacity_that_carries_half_the_heat": 1.1}, "frequency_below_which_heat_is_carried_cm-1": {"50%": 30, "90%": 67}, "percent_of_heat_by_frequency_cm-1": {"0 to 20": 26, "20 to 30": 24, "30 to 40": 25, "40 to 50": 7, "50 to 60": 4, "60 to 70": 6, "70 to 80": 4, "over 80": 4}, "percent_of_heat_by_branch": {"1": 31, "2": 28, "3": 21, "4": 2, "5": 2, "6": 2, "7 to 30": 15}, "modes_that_carry_the_most_heat": [{"branch": 3, "at": "q = (1/9, 1/5, 0)", "equivalent_wavevectors": 4, "frequency_cm-1": 23, "speed_km_per_s": 2.9, "lifetime_ps": 30, "percent_of_heat": 1.8}, {"branch": 1, "at": "q = (0, 1/5, 1/9)", "equivalent_wavevectors": 4, "frequency_cm-1": 13, "speed_km_per_s": 2.1, "lifetime_ps": 60, "percent_of_heat": 1.8}, {"branch": 3, "at": "q = (0, 1/5, 1/9)", "equivalent_wavevectors": 4, "frequency_cm-1": 24, "speed_km_per_s": 3.0, "lifetime_ps": 24, "percent_of_heat": 1.6}, {"branch": 3, "at": "q = (0, 1/5, 0)", "equivalent_wavevectors": 2, "frequency_cm-1": 16, "speed_km_per_s": 2.9, "lifetime_ps": 43, "percent_of_heat": 1.5}, {"branch": 3, "at": "q = (1/9, 0, 0)", "equivalent_wavevectors": 2, "frequency_cm-1": 19, "speed_km_per_s": 3.4, "lifetime_ps": 33, "percent_of_heat": 1.5}, {"branch": 3, "at": "q = (1/9, 0, −1/9)", "equivalent_wavevectors": 2, "frequency_cm-1": 19, "speed_km_per_s": 3.0, "lifetime_ps": 40, "percent_of_heat": 1.5}, {"branch": 3, "at": "q = (1/9, 1/5, −1/9)", "equivalent_wavevectors": 4, "frequency_cm-1": 27, "speed_km_per_s": 3.0, "lifetime_ps": 22, "percent_of_heat": 1.4}, {"branch": 3, "at": "q = (0, 0, 1/9)", "equivalent_wavevectors": 2, "frequency_cm-1": 20, "speed_km_per_s": 3.6, "lifetime_ps": 26, "percent_of_heat": 1.4}], "heat_capacity_weighted_anharmonic_linewidth_percent_of_frequency": 2.7, "that_linewidth_without_four_phonon_scattering_percent": 1.7, "cubic_forces_at_classical_thermal_displacements_percent_of_harmonic": 26, "four_phonon_percent_of_heat_carrying_phonons_scattering": 19, "tunnelling_percent_of_conductivity": 7}, "ground_state": {"method": "r²SCAN+rVV10", "program": "dft", "energy_above_hull_meV_per_atom": 0, "magnetic_order": "none"}, "notes_on_the_results": {"notes": ["The direction of the lowest principal value lies along b.", "The conductivity would be 27% higher without four-phonon scattering, and unchanged in the relaxation-time approximation.", "Our own correction for the longest sound waves, which phono3py's mesh samples poorly, gives 11% of the conductivity.", "Tunnelling isn't calculated again for the mean values without four-phonon scattering, with one isotope of each element and in grains, but is held at 0.10 W/(m K).", "By the fitted force constants, the lowest optical mode at Γ is 40 cm⁻¹, moving the atoms mostly along a, with 74% of its kinetic energy on Te (39% on Te1 and 18% on Te3) and 26% on Ga (13% on Ga1 and 13% on Ga2); and the lowest mode of the waves that double the cell, at the zone-boundary point q = (1, 0, 0) ≡ (0, 1, 0), is 32 cm⁻¹, with 72% of its kinetic energy on Te (30% on Te2 and 26% on Te1) and 28% on Ga (18% on Ga2). Under 40 cm⁻¹ the fit can be off by tens of cm⁻¹, and can hide a weak instability.", "A separate calculation of its harmonic spectrum, by frozen waves, found no imaginary mode at its own wavevectors."]}, "run_times": {"this_property": ["Drawing of randomly displaced supercells: 2 s on 4 vCPUs (Intel Xeon).", "r²SCAN+rVV10 single point, 138 runs: from 7 s (30 atoms, 9 k-points) to 32 s (50 atoms, 6 k-points) on 16 vCPUs (AMD EPYC), summing to 41 min.", "r²SCAN+rVV10 single point, 8 runs (30 atoms, 6 k-points): 27 to 29 s each on 4 vCPUs (AMD EPYC), summing to 3.7 min.", "r²SCAN DFPT permittivity and Born charges with their ground state (10 atoms, 80 k-points, 6×6×6 k-mesh for the density and further k-points of its own for the field's response): 3.3 min on 16 vCPUs (AMD EPYC).", "phono3py and FourPhonon, phonon Boltzmann transport with three-phonon scattering and randomly sampled four-phonon processes, after a fit of force constants to given forces (10 atoms, 810 three-phonon q-points): 6.0 min on 16 vCPUs (AMD EPYC).", "Together these used 14 vCPU-hours."]}}